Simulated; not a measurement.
{"film": "amorphous In–Ga–Zn oxide (In:Ga:Zn = 4:1:1)", "defect": "one added H", "method": "Plane-wave PAW DFT in VASP 6.6.1, with the potentials In_d, Ga_d_GW, Zn, O and H, at 450 eV, in a periodic amorphous cell of about 72 metal atoms, made self-consistent at the one k-point (¼, ¼, ¼). Each run begins with a rough one in PBEsol, which in a charged cell gives a BRMIX warning, as it starts from neutral atoms. Every run is a single point at a structure that r²SCAN relaxed in our DFT code, in a cell that a learned potential had quenched. A defect's structure is a minimum from a search about one site. It needn't be the lowest there, nor its charge the stable one. The cell has one defect for about 100 O, and a uniform background cancels any charge. Its O are matched to the perfect film's by the least movement, which also names any vacant site, and a distance from the defect is from the nearest of that site and its H. r²SCAN and LAK are meta-GGAs, and HSE06 is a screened hybrid. A shift is a core electron's binding energy, as XPS sees it, less its element's mean in the perfect cell. An initial-state shift has no hole, and is that of the depth of r²SCAN's 1s level, for the metals too. A shift with the hole comes from the cost in total energy of taking an electron from one atom's O 1s, In 3d, Ga 2p or Zn 2p shell and out of the cell, while the valence electrons relax, without spin, and the atoms and the other core electrons are held. That cost less the 1s level's depth is set against its mean over eight O, or two atoms of that metal, drawn at random from the perfect cell, and the difference is added to the initial-state shift. A defect's cell is aligned with the perfect one on the levels of the half of the atoms that lie furthest from the defect. The atoms described are any hydroxyl's O, the nearest metal to any H on metal and, where electrons are trapped, the nearby metal or pair of metals whose spheres gain most s electrons in r²SCAN. Beside an H, those must also match the metals that hold the electrons in our DFT code. If that leaves no O or no metal, the most changed one is added, which is that within 4 Å whose 1s level the defect moves most, up or down. In, Ga and Zn count as bonded to O within 2.65, 2.35 and 2.5 Å, and to H within 2.45, 2.2 and 2.25, and H to O within 1.3.", "film's_making": "The film is modelled by 7 cubic, periodic and stoichiometric cells of 174 atoms, with no surface and no hydrogen of their own. A learned potential cooled each from a melt, at 10 K/ps from 1,900 to 700 K, at no pressure. 1 more of this film's cells was dropped for beginning to crystallise. r²SCAN relaxed the cells to zero pressure, though a cube keeps a shear stress of about 1 GPa, and aged them: it put a vacancy (neutral, and +2) or a proton at each O, or a hydride beside each metal atom, relaxed, undid that and relaxed again, and kept any form that was over 0.04 eV lower with no O–O or metal–metal bond. A wider search can still find lower ones. A sputtered or ALD film isn't made so, and its structure may differ.", "known_errors": "An initial-state shift can have the wrong sign beside a defect: in our first 450 or so defects, r²SCAN's hole added 0.4 to 1.0 eV at a hydroxyl, and took 0.3 to 1.0 eV from a metal with trapped electrons, 0.2 ± 0.1 from a hydride's metal and 0.1 ± 0.2 from an O beside a vacancy. Beside a charged defect that was alone, with no free carriers, the shifts would be roughly 0.2 eV higher for each positive charge and lower for each negative one, which can be 100% of them, and that isn't added. The few drawn atoms leave the zero of the shifts with a hole unsure by about 0.04 eV, or 8% of a shift of 0.5 eV. In five defects' cells, a cutoff of 600 eV or four k-points moved r²SCAN's shifts by at most 0.01 eV, or 2% of their mean size. Between gases, such shifts were within about 5% of those of PySCF with all electrons, though each metal had only two or three gases. No larger cell was tried, and no second code has repeated a film.", "lab_check": "Against hydroxyls' measured O 1s shifts in eight crystalline hydroxides and oxyhydroxides, r²SCAN's were 14% (0.16 eV) off on average, mostly too small, which passes our bar of 25%. LAK's and HSE06's were 12% off. In amorphous InGaZnO₄, ZnGa₂O₄ and ZnAl₂O₄, seven separations of O 1s from a metal's line, less the same in that metal's own oxide, were 92% (0.23 eV) off in r²SCAN, which misses that bar, though the sources themselves scatter by 0.1 to 0.3 eV. The shifts of metal–metal bonds in GaSe and InSe had the right sign and were 33% too small, but are too few for a test. No shift at a vacancy or a hydride was checked.", "series": "XPS shifts: added H atoms in amorphous In–Ga–Zn oxide (In:Ga:Zn = 4:1:1)", "cell": {"name": "cell 1, site 126", "atoms_with_no_defect": "In48 Ga12 Zn12 O102", "side_Å": 13.16, "film's_density_g/cm³": 6.37}, "charge": "+1", "hydrogen_is": "a hydroxyl", "atoms_within_4_Å_of_the_defect_or_described_below,_by_their_numbers_in_this_cell,_xyz_in_Å": "H 174: 0.00 0.00 0.00; O 101: 0.71 -0.40 -0.54; O 142: -1.84 0.04 -0.29; In 31: -0.87 -1.04 -1.80; O 84: -0.20 -1.50 1.87; O 104: 1.68 1.12 1.49; In 27: 2.08 1.19 -0.90; Zn 63: 0.02 1.97 1.66; In 21: 1.84 -1.14 1.43; In 10: -2.05 -0.49 1.79; O 126: 0.73 2.71 -1.65; O 108: -1.61 1.38 2.64; O 86: -0.66 -3.06 -1.28; O 150: 3.38 -0.44 0.02; O 77: -0.26 0.21 -3.51; O 158: -1.00 3.31 0.78; Ga 55: -3.30 1.13 -0.87; Ga 59: -0.87 3.36 -1.01; O 113: -2.09 2.29 -1.92; O 112: 2.08 -3.24 0.79; O 109: 2.60 0.73 -2.90; O 155: 2.29 -2.38 -2.24", "atoms": [{"line": "O 1s of atom 101", "is": "a hydroxyl's O", "neighbours_(and_how_many_O_each_metal_has)": "In at 2.12 Å (6 O), In at 2.12 Å (5 O), In at 2.38 Å (6 O); H at 0.978 Å", "from_the_defect_Å": 0.98, "in_the_perfect_film": "In at 2.02 Å (5 O), In at 2.06 Å (6 O), In at 2.20 Å (6 O)", "moved_from_there_Å": 0.37, "initial-state_shift_in_r²SCAN_eV": 0.93, "of_which_the_change_from_the_perfect_film_eV": 1.79, "shift_with_the_hole_eV": {"r²SCAN": 1.63, "LAK": 1.77, "HSE06": 1.66}}, {"line": "In 3d of atom 21", "is": "the most changed metal within 4 Å", "neighbours": "O at 2.11, 2.11, 2.20, 2.21, 2.27 and 2.38 Å; nearest metal In at 3.30 Å", "from_the_defect_Å": 2.59, "in_the_perfect_film": "O at 2.11, 2.14, 2.20, 2.23, 2.23 and 2.24 Å; nearest metal In at 3.16 Å", "moved_from_there_Å": 0.11, "initial-state_shift_in_r²SCAN_eV": -0.17, "of_which_the_change_from_the_perfect_film_eV": 0.4, "shift_with_the_hole_eV": {"r²SCAN": -0.21, "LAK": -0.2, "HSE06": -0.23}}], "other_atoms_within_4_Å": {"columns": "the atom (and its neighbours), its distance from the defect in Å, its initial-state shift in r²SCAN, and the change in that from the perfect film, in eV", "rows": ["O 142 (In2Ga) 1.87 -0.18 0.16", "In 31 (5 O) 2.26 0.20 0.37", "O 84 (In3) 2.41 -0.48 0.13", "O 104 (In3Zn) 2.51 -0.03 0.12", "In 27 (6 O) 2.56 -0.14 0.26", "Zn 63 (4 O) 2.58 0.26 0.06", "In 10 (5 O) 2.76 -0.15 0.12", "O 126 (InGaZn2) 3.25 0.37 0.08", "O 108 (In3Zn) 3.38 0.21 0.02", "O 86 (In3Zn) 3.38 0.17 0.02", "O 150 (In4) 3.41 -0.16 0.30", "O 77 (In2Zn2) 3.53 0.54 0.21", "O 158 (InGaZn) 3.54 0.18 0.04", "Ga 55 (5 O) 3.59 -0.19 0.03", "Ga 59 (4 O) 3.62 -0.09 0.03", "O 113 (InGa2Zn) 3.65 0.43 0.05", "O 112 (In3) 3.93 -0.12 0.09", "O 109 (InGaZn) 3.96 -0.12 0.15", "O 155 (In3) 3.99 -0.04 0.15"]}, "initial-state_shifts_in_r²SCAN_of_the_cell's_101_O_other_than_a_hydroxyl's": {"mean_change_from_the_perfect_film_of_the_13_within_4_Å_eV": 0.12, "greatest_eV": {"here": 0.91, "at_the_same_sites_in_the_perfect_film": 0.9}, "number_over_+0.8_eV": {"here": 1, "at_the_same_sites_in_the_perfect_film": 1}}, "rough_addition_to_the_shifts_beside_the_defect_if_it_were_alone,_with_no_background_or_free_carriers,_as_a_point_charge_in_the_film's_calculated_static_permittivity_eV": 0.18, "mean_seconds_for_one_hole_on_16_vCPUs,_with_the_last_two_starting_from_r²SCAN's_orbitals": {"the start in PBEsol": 370, "r²SCAN": 513, "LAK": 636, "HSE06": 3153}, "run_times": ["r²SCAN ground state, with core levels and field gradients, in VASP, 2 runs (174 to 175 atoms): 475 to 699 s each on 16 vCPUs (AMD EPYC, Intel Xeon).", "single points with a core hole in r²SCAN, then LAK, then HSE06, in VASP, 2 runs (175 atoms): 4,628 to 4,719 s each on 16 vCPUs (AMD EPYC).", "LAK ground state, with core levels and field gradients, in VASP (175 atoms): 731 s on 16 vCPUs (AMD EPYC).", "HSE06 ground state, with core levels and field gradients, in VASP (175 atoms): 3,565 s on 16 vCPUs (AMD EPYC)."]}